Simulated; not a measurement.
{"fragment": "CH3CH2CH2CH3", "formula": "C4H10", "face": "θ-CuAl₂(101)", "about": "Part of a network of reactions for the thermal atomic layer deposition of CuAl2 on itself. The slab was cut from the crystal at rev-vdW-DF2's lattice (a = 6.044, c = 4.870 Å), and is 6.3 Å thick, with its lowest 42% of atoms held and Al and Cu outermost. In rev-vdW-DF2 its surface energy is 20% above that of the lowest face that was tried, (001), at chemical potentials midway between those of the film's equilibria with its two neighbouring solids. In rev-vdW-DF2's tests of this slab with Cl, CO and an adatom, a finer k-mesh than the energies' moved an energy of adsorption by up to 0.03 eV (2.5%), a wider cell (where the site was the same) by 0.01 eV (1.1%), and more held layers by 0.11 eV (10.4%), where the percentages are of those energies' mean size. By rev-vdW-DF2's static energies this ending would take up more Al even at the film's Al-poor limit, so a lone fragment here binds to a face that would probably be partly covered. The film is taken to be this form of the crystal, though it may grow in another, or be amorphous.", "method": "Plane-wave PAW DFT. rev-vdW-DF2 made the structures and vibrations, from starts that learned potentials proposed, and r²SCAN+rVV10, optB88-vdW and RPBE are single points on those structures. optB88-vdW is close kin to rev-vdW-DF2, so their agreement shows little, and RPBE has no dispersion, so it binds large fragments too weakly. A star marks what is adsorbed. Each fragment is alone in its cell on a clean face, where a film that grows is crowded and rough. Energies are electronic, with no zero-point energy unless they say so. The slab is Al48Cu24, with its lowest 30 atoms held, in a cell of 1.41 nm² by 25 Å, with a dipole correction. Its k-mesh is 2×2 shifted for structures and 3×3 shifted for energies, which are extrapolated from a Gaussian smearing of 0.2 eV. Each energy had a search for lower electronic states. rev-vdW-DF2's also tested for a magnet, and the other methods have spin only where it found one. Free molecules and solids were relaxed in rev-vdW-DF2 too, in cells and meshes of their own, and each method has one cutoff for them and the slab. Atoms count as bonded within 1.22 times the sum of their covalent radii plus 0.1 Å, and hollows of different stacking aren't told apart. Wavenumbers are with the slab held still, so by the reduced mass the stretch of a bond to one of its atoms is too low, by up to about half where that atom is much the lighter.", "search": "The learned potential PET-MAD relaxed 112 starts, which were made by docking it at random sites. It then tried 64 changes to the lowest. Another learned potential relaxed 144 more starts. DFT relaxed 5 of the proposed structures.", "known_errors": ["Against 9 binding energies of H, O and small molecules on Ru, Rh and Ir, derived from measurements, the mean absolute error was 0.33 eV (29% of the mean size) in rev-vdW-DF2, 0.49 (43%) in r²SCAN+rVV10, 0.33 (29%) in optB88-vdW and 0.29 (25%) in RPBE. In rev-vdW-DF2, all of them were too strong. RPBE's error is mostly that of NH₃ and two alkanes, which it binds too weakly or not at all. In rev-vdW-DF2, 7 differences between them of over 0.2 eV (0.61 on average) were 25% off, and 100% had the right sign. So rev-vdW-DF2 missed our pass mark (0.2 eV and 25%, with differences under 50% off and 85% right in sign). Trends between faces are barely tested. No measured case had a halogen, a precursor or a large ligand, or was on Mo or a compound.", "A random 75 early fragments were searched again, about three times as hard and from another seed. In rev-vdW-DF2 that found a state over 0.1 eV lower (3% of a mean formation energy) in 6 of them, by at most 0.8 eV. The larger ones among them had had about 50 to 65 starts on PET-MAD, where later ones have 112."], "adsorption_energy_eV": {"reaction": "CH3CH2CH2CH3(g) → CH3CH2CH2CH3*", "rev-vdW-DF2": -0.34, "r²SCAN+rVV10": -0.34, "optB88-vdW": -0.43, "RPBE": 0.18, "range": "0.61 eV, 189% of their mean size (0.09 eV without RPBE)", "signs": "differ, but only by RPBE's"}, "formation_energy_eV": {"reaction": "4 CH4(g) → CH3CH2CH2CH3* + 3 H2(g)", "rev-vdW-DF2": 1.62, "r²SCAN+rVV10": 1.87, "optB88-vdW": 1.53, "RPBE": 2.56, "range": "1.03 eV, 54% of their mean size (0.34 eV without RPBE)", "signs": "agree"}, "desorption": {"about": "Whole, by detailed balance with an ideal gas, assuming that every collision sticks with no barrier, on 15 sites a nm². It may react sooner. The adsorbate's atoms vibrate harmonically on a rigid slab, with imaginary modes and those under 50 cm⁻¹ raised to that, which understates the entropy of what is loosely bound.", "°C": [200, 300, 400], "rev-vdW-DF2_zero_point_change_on_adsorbing_eV": 0.0, "free_energy_of_adsorption_at_10_Pa_eV": {"rev-vdW-DF2": [0.76, 0.98, 1.19], "r²SCAN+rVV10": [0.76, 0.98, 1.19], "optB88-vdW": [0.67, 0.89, 1.1]}, "log10_rate_constant_per_s": {"rev-vdW-DF2": [12.1, 12.6, 12.9], "r²SCAN+rVV10": [12.1, 12.6, 12.9], "optB88-vdW": [11.2, 11.8, 12.2], "range": [0.9, 0.8, 0.7]}, "unbound_at_this_structure_or_too_weakly_bound_for_a_rate_in": ["RPBE"]}, "in_rev-vdW-DF2": {"bonded": "no bond to the slab", "bonds_to_the_slab_Å": "none, and the nearest contact is 3.11 Å", "own_bonds_Å": {"C1–C5": 1.52, "C5–C8": 1.53, "C8–C11": 1.53}, "bader_charge_e": -0.08, "bader_charges_e": {"C1": 0.02, "C5": 0.05, "C8": 0.06, "C11": 0.03}, "work_function_eV": {"clean": 4.6, "with_it": 4.49}, "largest_move_of_a_slab_atom_Å": 0.02, "wavenumbers_cm-1": "23 29 47 48 59 82 141 223 255 264 418 706 782 824 928 950 1000 1047 1134 1162 1241 1274 1280 1337 1359 1360 1419 1428 1440 1442 1445 1451 2859 2896 2913 2922 2926 2939 2979 2983 2992 3002", "structure_Å": "C1 0.00 0.00 3.26; H2 -0.65 -0.79 2.85; H3 0.12 -0.20 4.34; H4 0.99 -0.11 2.79; C5 -0.59 1.39 3.02; H6 -0.66 1.58 1.93; H7 0.10 2.16 3.40; C8 -1.96 1.58 3.65; H9 -1.90 1.36 4.73; H10 -2.66 0.84 3.22; C11 -2.52 2.99 3.44; H12 -1.85 3.75 3.87; H13 -2.63 3.21 2.37; H14 -3.51 3.11 3.91"}, "run_times": ["a search for a fragment's poses with the learned potential PET-MAD (86 atoms): 1,029 s on 16 vCPUs (Intel Xeon).", "relaxations with a learned potential, and not DFT (86 atoms): 8 s on one shared H100.", "rev-vdW-DF2 relaxation of a slab, 6 runs (72 to 86 atoms): 53 to 511 s each on 16 vCPUs (AMD EPYC, Intel Xeon).", "rev-vdW-DF2 single point on a slab, with a search for lower electronic states, 3 runs (72 to 86 atoms): 18 to 322 s each on 16 vCPUs (AMD EPYC, Intel Xeon).", "r²SCAN+rVV10 single point on a slab, with a search for lower electronic states, 2 runs (72 to 86 atoms): 223 to 322 s each on 16 vCPUs (Intel Xeon).", "optB88-vdW single point on a slab, with a search for lower electronic states, 2 runs (72 to 86 atoms): 32 to 59 s each on 16 vCPUs (AMD EPYC, Intel Xeon).", "RPBE single point on a slab, with a search for lower electronic states, 2 runs (72 to 86 atoms): 27 to 95 s each on 16 vCPUs (AMD EPYC, Intel Xeon).", "rev-vdW-DF2 force constants of an adsorbate by finite differences in the DFT code, 3 runs (86 atoms): 268 to 681 s each on 16 vCPUs (AMD EPYC, Intel Xeon)."]}